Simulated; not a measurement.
{"formula": "Mn2Ni", "space_group": "Pnma", "property": "altermagnetism and spin splitting", "method": {"name": "r²SCAN", "program": "dft", "known_error": "Its classing of a given order agreed with a second analysis for all 137 antiferromagnets in our tests, so it is as sure as the calculated order and structure."}, "notes": ["These values belong to the calculated collinear order, which may well not be the real one, and another order would have others.", "The remaining notes are on the crystal's structure and ground state.", "r²SCAN can give a metal moments that are too large, or that the real one lacks, and can choose the wrong order.", "r²SCAN's large moments on Mn made several metals' volumes over 5% too large in our tests."], "caution": "The crystal's structure or ground state is in some doubt; see the notes after the results.", "values": {"is_altermagnet": false, "largest_spin_moment_within_a_sphere_μB": 3.7, "best_other_order_less_best_altermagnet_meV_per_magnetic_atom": -51}, "structure": {"cell": {"a": 5.025, "b": 4.076, "c": 7.577}, "sites": [["Mn", "4c", 0.0826, 0.25, 0.2785], ["Mn", "4c", 0.1528, 0.25, 0.9363], ["Ni", "4c", 0.1539, 0.25, 0.603]], "relaxed_in": "r²SCAN", "starting_structure": "a calculated one from the Alexandria database"}, "ground_state": {"method": "r²SCAN", "program": "dft", "energy_above_hull_meV_per_atom": 41, "magnetic_order": "antiferromagnetic"}, "notes_on_the_results": {"notes": ["In the calculated order, spins are parallel out to 2.49 Å, and opposed in half of the Mn1–Ni pairs at 2.52 Å and in none of the Mn2–Ni pairs at 2.53 Å. An element's sites are numbered as they come in the structure. The real crystal's pattern can be another.", "It isn't an altermagnet, since a translation takes one spin's atoms to the other's, which makes the two spins' bands the same at every k-point. Of the orders that were searched, the best altermagnet lies 51 meV per Mn or Ni atom higher. That compares the best order of each sort on the structure and k-points of the search's rougher runs, and so leaves out what each gains by relaxing.", "The remaining notes are on the crystal's structure and ground state.", "In its magnetic order, a distortion strains the crystal by up to 0.2% and shifts atoms by up to 0.09 Å, which is averaged out in the structure that is given."]}}